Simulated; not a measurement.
{"formula": "Cu2MgO4", "space_group": "Fd-3m", "property": "Bader charges", "method": {"name": "r²SCAN, with Bader's analysis of the density", "program": "our DFT code", "known_error": "In our tests on over 100 crystals, our DFT code's and VASP's mean charges of an element differed by 0.01 e in the median, and by about 0.3 e at most, in perchlorates, where our DFT code's match a calculation with all the electrons."}, "notes": ["A Bader charge is not an oxidation state: in a salt it's usually smaller, and in an alloy it also counts how the atoms share the space.", "Our own script averages the atoms' charges, and gives any maximum of the density on a bond between two like atoms of a non-metal or metalloid to those atoms.", "The remaining notes are on the crystal's structure and ground state.", "r²SCAN can choose the wrong magnetic order, or give one to a crystal that really has none."], "caution": "The crystal's structure or ground state is in some doubt; see the notes after the results.", "values": {"mean_charges_e": {"Cu": 1.46, "Mg": 1.75, "O": -1.17}, "mean_basin_volumes_Å3": {"Cu": 7.5, "Mg": 5.2, "O": 12.8}}, "structure": {"origin_choice": 2, "cell": {"a": 8.295}, "sites": [["Cu", "16c", 0, 0, 0], ["Mg", "8b", 0.375, 0.375, 0.375], ["O", "32e", 0.2386, 0.2386, 0.2386]], "relaxed_in": "r²SCAN", "starting_structure": "a calculated one from the Materials Project"}, "ground_state": {"method": "r²SCAN", "program": "our DFT code", "energy_above_hull_meV_per_atom": 24, "magnetic_order": "ferromagnetic"}, "notes_on_the_results": {"notes": ["The remaining notes are on the crystal's structure and ground state.", "The crystal's relaxation began in space group C2/m with 14 atoms in the primitive cell, and ended within 0.03 Å of the higher symmetry of space group Fd-3m.", "Another structure of this formula, one from the Materials Project in space group I4_1/a, lies 12 meV per atom below the crystal.", "Without a U, the gap in r²SCAN of a compound with moments on an open d shell can be several times too narrow."]}, "run_times": {"this_property": ["Our DFT code, r²SCAN single point with Bader charges (14 atoms, 8×8×8 k-mesh, spin-polarised): 33 s on 16 vCPUs (Intel Xeon)."]}}